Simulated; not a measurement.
{"formula": "Mg2ZnF6", "space_group": "P-3m1", "property": "spin–orbit splittings at the band edges", "method": {"name": "r²SCAN with spin–orbit coupling", "program": "dft", "known_error": "In our tests on 11 semiconductors with no atom heavier than tellurium, r²SCAN's split-off energies were typically 5% under the measured ones (in Carrier and Wei, arXiv:cond-mat/0403409), while its gaps are usually too narrow, and its spin splittings have had only one test against measurement (Sakano et al., arXiv:1205.3005)."}, "notes": ["The bands, and so the gap, were made self-consistent with spin–orbit coupling, with no atom moved.", "The crystal has an inversion, which with time reversal keeps every level twofold, so no band's spins are split.", "The remaining notes are on the crystal's structure and ground state.", "The gap of a halide in r²SCAN is typically 25 to 35% too narrow, by our tests."], "structure": {"cell": {"a": 8.958, "c": 4.358}, "sites": [["Mg", "6g", 0.3389, 0, 0], ["Zn", "1a", 0, 0, 0], ["Zn", "2d", "1/3", "2/3", 0.4975], ["F", "6i", 0.1155, 0.8845, 0.7831], ["F", "6i", 0.2225, 0.7775, 0.2415], ["F", "6i", 0.4454, 0.5546, 0.7607]], "relaxed_in": "r²SCAN", "starting_structure": "a calculated one from the Alexandria database"}, "values": {"r²SCAN_gap_without_the_coupling_eV": 6.22, "r²SCAN_gap_with_the_coupling_eV": 6.21, "valence_top_at": "A", "conduction_bottom_at": "Γ", "valence_spin_splitting_meV": 0, "valence_spin_splitting_coefficient_α_eV_Å": 0, "conduction_spin_splitting_meV": 0, "conduction_spin_splitting_coefficient_α_eV_Å": 0}, "ground_state": {"method": "r²SCAN", "program": "dft", "energy_above_hull_meV_per_atom": 72, "magnetic_order": "none"}, "notes_on_the_results": {"notes": ["Without the coupling, neither edge is a threefold level that lies clear of the other bands, so no split-off energy is given."]}, "run_times": {"this_property": ["r²SCAN+SOC single point with band energies (27 atoms, 36 k-points, with a search for the band edges over many further k-points): 14 s on 16 vCPUs (AMD EPYC)."]}}